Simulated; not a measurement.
{"property": "capture of carriers at a defect's level", "host": "wurtzite AlN", "formula": "AlN", "space_group": "P6_3mc", "defect": "O on a site of N next to Sc on a site of Al", "symbol": "O_N–Sc_Al", "level": "(0/-1)", "series": ["Capture at the levels of O_N–Sc_Al in wurtzite AlN", "Capture at the (0/-1) level of O_N in wurtzite AlN, alone and with a neighbouring defect", "Capture at the (0/-1) level of Sc_Al in wurtzite AlN, alone and with a neighbouring defect"], "method": "Every value is calculated by DFT, and not measured, in our plane-wave PAW DFT code. Each is under its method's name: the screened hybrid HSE06; DD-r²SCAN, which is r²SCAN with a share of 1/ε∞ = 0.236 of unscreened exact exchange; the middle-range hybrid HISS; or plain r²SCAN, whose gap is too narrow. The cell has 160 sites, on r²SCAN's lattice, with one mean-value k-point and smooth cutoffs centred on 510 eV (HSE06 and HISS) and 540 eV (DD-r²SCAN and r²SCAN). Each charge's start came from a search of many sites, shapes and spins in r²SCAN and HSE06, on an earlier build. HSE06 relaxed those starts. To find two states that a downhill path joins, one charge's structure is then given the other charge and relaxed. Each method relaxed both states at those spins, and followed each along the line through the minima, with closed shells kept unpolarised. Lower electronic states were searched for at both minima's structures, and not at the other points. The points take a looser SCF tolerance than the default, which moved a test's energy by under 0.2 meV. Where the carrier leaves its orbital on the defect, the difference of the two curves is extended as a straight line. Levels have Kumagai and Oba's correction (Phys. Rev. B 89, 195205), and count from that method's own band edges. The ions beyond the cell are added, as a second vibration that a point charge displaces, to the relaxation energies, Huang–Rhys factors, light, barriers and cross-sections. Cross-sections follow Alkauskas, Yan and Van de Walle (Phys. Rev. B 90, 075202), on each method's anharmonic curves. All take HSE06's electron–phonon coupling with the bands within 26 meV of the edge, uncorrected for the cell's charge, and a point charge's Sommerfeld factor at HSE06's harmonic mean mass. That analysis is by our own code. There is no spin–orbit coupling, dispersion term, vibrational entropy or narrowing of the gap by vibrations.", "lab_check": {"result": "This kind missed most of the marks that were set before it was compared with measurements. Only its levels passed. The figures are HSE06's, mostly for Si, Ge and GaN, and no gate oxide or silicon nitride was checked.", "levels": "Passed in HSE06 and DD-r²SCAN, and missed in the other two. 55 of 57 were found, and missed by 0.13 eV on average (10% of the gap), and by up to 0.67. DD-r²SCAN's missed by 0.13, HISS's by 0.18 and r²SCAN's by 0.28. Differences within a host missed by 0.14 eV, which is 90% of their mean size, though those over 0.2 eV had the right sign in 93% of pairs. The only three in oxides (Ga₂O₃ and ZnO) were all about 0.4 eV too shallow (34 to 71% of their depth). HSE06's gaps of GaN and AlN are 8% too narrow, and the other hybrids' 5 to 16% too wide. Oxides' gaps may be further off.", "relaxation_energies": "Missed. 20 were too large by 0.17 eV on average (53% of the measured mean), as an offset and not a factor, and the other hybrids' were larger still. In GaN about 0.07 eV of that comes from how the measured ones are defined. Changes within a host were good to 28%, and those over 0.1 eV had the right sign in 96% of pairs. Ten phonon energies were 37% too low, largely as they leave out the ions beyond the cell.", "light": "Missed. All 16 energies were too low, by 0.45 eV on average (17%; DD-r²SCAN's missed by 12% and HISS's by 11%) and by up to 1.3 in ZnO, though changes over 0.2 eV within a host all had the right sign. Ten widths in GaN were within 11% on average, but their order was unreliable.", "cross_sections": "Missed badly. 30 of 44 got a value. The 16 that release under three times their relaxation energy were off by a median factor of 10, and by up to 10⁵. The other 14 were off by a median factor of about 6,000, and by up to 10¹⁰ or more, nearly all too low, as were all 7 at attractive centres.", "barriers": "Missed. The cross-sections' own had a value for only 11, which missed by 0.02 eV on average, or as much as their size. Of the 16 classical barriers on the curves, 8 were under 0.1 eV, and the rest were 0.12 to 2.3 eV. So a high barrier or a small cross-section here doesn't show that the real capture is slow."}, "known_error": "A random sample, of 69 levels of 25 defects, was repeated in HSE06 in a cell about twice as large, at one k-point. In gaps over 2 eV the levels moved by 0.3% of the gap on average, the relaxation energies by 1.5% of their mean and the barriers by 5% of theirs. In narrower gaps those were 1.3%, 7% and 27%, the last mostly in a few cases. Cross-sections typically moved under twofold, but at worst by over 10⁵ (in Ge). By the later, fuller set of those repeats, about one in nine distances between the minima, and one in seven Huang–Rhys factors, moved by 10% or more. Searching 26 crossings in all coordinates changed their barriers by about 20% of their mean, and lowered 5 by over 0.1 eV. In a small cell, VASP's HSE06 repeated 172 sums of the two relaxation energies to 0.3% of their mean in the wider gaps, and to 0.5% in the narrower. In one more it ended in another electronic state, and was 55% higher. A barrier that rests on an extended curve is rough. Searching 61 defects again, with three times the random moves, found a lower state at 7 of their 183 stable charges (4%).", "definitions": "Q is the mass-weighted distance along the straight line from the higher charge's minimum (x = 0) to the lower's (x = 1). A charge's relaxation energy is its energy at the other's structure above its own minimum. Its phonon energy is from the cell's curvature along Q about that minimum, and its Huang–Rhys factor counts the phonons in its relaxation. A barrier on the curves is the least classical energy at which the two states meet, with the carrier at its band's edge. Tunnelling or a crossing off the line can make a real activation energy far lower, and a repulsive centre's field adds to it. Marcus's is (released − λ)²/4λ, for the mean relaxation energy λ, where the two are within twofold. A capture is inverted if it releases more than the final charge's relaxation energy. Light's energies are vertical ones, between the level and that band's edge. They're given where they lie in the gap and both charges keep the carrier on the defect, and don't show that it glows. A width is at half height, for a Gaussian. It takes one vibration along the line for all those in the cell, and so is narrower than they would give wherever soft and stiff ones both take part. A cross-section is for direct capture by many phonons alone, into one final structure, and is the coefficient over √(3kT/m), with the density-of-states mass. It leaves out capture through excited or hydrogen-like states, other vibrations, Auger capture and light, so a real one can be far larger. The carrier is taken to be in its band, though many oxides trap holes by themselves. A host's atom between the sites, with an empty site beside it, has sometimes just swung aside by about 1 Å, with its bonds whole. A small v is a vacancy.", "notes_with_values_in_HSE06_unless_they_name_another_method": ["Some of these results are doubtful; see the notes after them."], "band_gap_eV": {"HSE06": 5.59, "DD-r²SCAN": 6.65, "HISS": 6.62, "r²SCAN": 4.91}, "level_above_valence_band_eV": {"HSE06": 5.17, "DD-r²SCAN": 5.83, "HISS": 5.79, "r²SCAN": 4.72}, "distance_between_the_minima_u½Å": {"HSE06": 3.93, "DD-r²SCAN": 3.89, "HISS": 3.89, "r²SCAN": 3.86}, "longest_move_of_an_atom_Å": {"HSE06": 0.78, "DD-r²SCAN": 0.76, "HISS": 0.76, "r²SCAN": 0.74}, "part_of_each_relaxation_energy_from_ions_beyond_the_cell_eV": 0.2, "states": [{"charge": 0, "net_spin_μB": 1, "structure_in_HSE06": "One O lies 0.35 Å from a 4-fold site of N, with 3 Al at 1.84 to 1.96 Å and 1 Sc at 2.14 Å. One Sc lies on a 4-fold site of Al, with 3 N at 2.02 to 2.13 Å and 1 O at 2.14 Å. Those two atoms are 2.14 Å apart.", "relaxation_energy_eV": {"HSE06": 1.68, "DD-r²SCAN": 1.72, "HISS": 1.74, "r²SCAN": 1.68}, "phonon_energy_meV": {"HSE06": 44, "DD-r²SCAN": 44, "HISS": 44, "r²SCAN": 44}, "Huang_Rhys_factor": {"HSE06": 36.0, "DD-r²SCAN": 36.0, "HISS": 36.0, "r²SCAN": 35.0}}, {"charge": -1, "net_spin_μB": 0, "structure_in_HSE06": "One O lies 0.88 Å from a 4-fold site of N, with 2 Al at 1.73 to 1.77 Å and 1 Sc at 2.00 Å. One Sc lies on a 4-fold site of Al, with 1 O at 2.00 Å and 3 N at 2.06 to 2.15 Å. Those two atoms are 2.00 Å apart.", "relaxation_energy_eV": {"HSE06": 1.21, "DD-r²SCAN": 1.3, "HISS": 1.39, "r²SCAN": 1.06}, "phonon_energy_meV": {"HSE06": 34, "DD-r²SCAN": 35, "HISS": 36, "r²SCAN": 34}, "Huang_Rhys_factor": {"HSE06": 32.0, "DD-r²SCAN": 33.0, "HISS": 35.0, "r²SCAN": 27.0}}], "electron_capture": {"reaction": "O_N–Sc_Al(0) + e⁻ → O_N–Sc_Al(-1)", "centre": "neutral", "energy_released_eV": {"HSE06": 0.43, "DD-r²SCAN": 0.82, "HISS": 0.83, "r²SCAN": 0.18}, "Marcus's_barrier_eV": {"HSE06": 0.18, "DD-r²SCAN": 0.08, "HISS": 0.09, "r²SCAN": 0.26}, "absorbed_light_that_frees_the_carrier_eV": {"HSE06": 2.11, "DD-r²SCAN": 2.54, "HISS": 2.56, "r²SCAN": 1.86}, "direct_multiphonon_cross_section_at_300_K_cm²": {"HSE06": 4.3e-18, "DD-r²SCAN": 2.3e-15, "HISS": 8.5e-16, "r²SCAN": 1.1e-19}, "its_range_among_the_hybrids_in_decades": 2.7, "in_HSE06": {"coupling_eV_per_u½Å": 0.08, "coupling_taken_at": "O_N–Sc_Al(-1)", "Sommerfeld_factor_at_300_K": 1.0, "coefficient_at_300_K_cm³_per_s": 9.1e-11, "cross_section_cm²": {"150 K": 6.4e-21, "450 K": 5.9e-17}, "its_activation_energy_near_300_K_eV": 0.2}}, "hole_capture": {"reaction": "O_N–Sc_Al(-1) + h⁺ → O_N–Sc_Al(0)", "centre": "attractive", "energy_released_eV": {"HSE06": 5.17, "DD-r²SCAN": 5.83, "HISS": 5.79, "r²SCAN": 4.72}, "barrier_on_the_curves_eV": {"HSE06": "over 2.5", "DD-r²SCAN": "over 2.5", "HISS": "over 2.5", "r²SCAN": "over 2.5"}, "Marcus's_barrier_eV": {"HSE06": 2.39, "DD-r²SCAN": "over 2.5", "HISS": "over 2.5", "r²SCAN": 2.05}, "emitted_light_eV": {"HSE06": 3.49, "DD-r²SCAN": 4.11, "HISS": 4.05, "r²SCAN": 3.04}, "its_width_at_0_K_eV": {"HSE06": 0.55, "DD-r²SCAN": 0.55, "HISS": 0.56, "r²SCAN": 0.55}, "doubts_on_the_cross_section": "In HSE06 the capture releases over three times its relaxation energy, where one vibration gives far too little, and other routes usually take over. The coupling along the line is very weak, as it is where symmetry forbids it, so other vibrations, or a band just past the edge, may carry the capture. An attractive centre often captures much faster through its hydrogen-like states.", "direct_multiphonon_cross_section_at_300_K_cm²": {"HSE06": "under 1e-24", "DD-r²SCAN": "under 1e-24", "HISS": "under 1e-24", "r²SCAN": "under 1e-24"}, "in_HSE06": {"coupling_eV_per_u½Å": 0.0034, "coupling_taken_at": "O_N–Sc_Al(-1)", "Sommerfeld_factor_at_300_K": 16.0}}, "agreement_between_methods": {"the_level_lies": {"in the gap's upper half": "HSE06, DD-r²SCAN, HISS and r²SCAN"}, "the_lower_barrier_on_the_curves_is": {"the electron's": "HSE06, DD-r²SCAN, HISS and r²SCAN"}, "the_electron's_capture_is": {"not inverted": "HSE06, DD-r²SCAN, HISS and r²SCAN"}, "the_hole's_capture_is": {"inverted": "HSE06, DD-r²SCAN, HISS and r²SCAN"}, "range_of_λ_among_the_hybrids_as_percent_of_its_mean": 8}, "atoms_in_HSE06": {"orbital_that_takes_the_carrier": "By Löwdin's projections at x = 0.43 and one k-point, which can make like atoms differ, it has 27% on Al3 (mostly p), 23% on Sc1 (mostly d), 7% on O1 (mostly p) and 7% on N5 (mostly p), and 5% on the half of the atoms that is furthest from the defect.", "bonds_and_near_distances_that_change_most_Å_from_0_to_-1": ["Al3–O1 1.956 → 2.795", "O1–Sc1 2.143 → 2.004", "Al2–O1 1.857 → 1.727", "N4–Sc1 2.991 → 3.105", "Al5–N6 1.890 → 1.969", "Al1–O1 1.836 → 1.769"], "columns": "atom | place at x = 0, in Å from the defect's middle | move to x = 1, in Å | moments at x = 0 and 1, in μB | Bader charges likewise", "nearest_atoms": ["O1 | -0.92 0.41 -0.37 | 0.06 -0.69 -0.34 | 0.06 0.00 | -1.77 -1.71", "Sc1 | 0.92 -0.41 0.37 | -0.10 0.02 0.00 | 0.36 0.00 | 1.67 1.85", "Al1 | -2.29 -0.56 0.39 | 0.07 -0.01 0.00 | 0.01 0.00 | 2.50 2.49", "Al2 | -0.69 0.38 -2.22 | 0.01 -0.10 -0.12 | 0.01 0.00 | 2.50 2.50", "Al3 | -0.55 2.14 0.44 | -0.01 0.01 0.17 | 0.16 0.00 | 2.32 1.36", "N1 | 2.65 0.43 -0.26 | -0.05 0.01 0.01 | 0.02 0.00 | -2.36 -2.36", "N2 | 0.94 -0.54 2.45 | 0.02 0.00 0.01 | 0.02 0.00 | -2.37 -2.38", "N3 | 0.91 -2.45 -0.22 | 0.01 0.00 0.01 | 0.02 0.00 | -2.38 -2.37", "N4 | 0.91 -0.52 -2.62 | 0.06 -0.03 -0.11 | 0.00 0.00 | -2.48 -2.48", "Al4 | 2.46 2.17 0.41 | 0.03 0.03 0.00 | 0.07 0.00 | 2.47 2.48", "Al5 | -0.61 0.39 2.93 | 0.00 0.06 -0.12 | 0.03 0.00 | 2.48 2.46", "N5 | -0.64 2.18 2.34 | 0.01 0.15 0.17 | 0.05 0.00 | -2.51 -2.54", "N6 | -0.64 0.37 4.82 | 0.00 0.01 -0.04 | 0.00 0.00 | -2.48 -2.48"]}, "curves_in_HSE06": {"columns": "x | Q in u½Å | the cell's energy in eV above its own minimum, of O_N–Sc_Al(0) | of O_N–Sc_Al(-1). Brackets mark a point that the curve leaves out, as one charge's electrons are changing their state there or before it, and a dash one that wasn't obtained.", "points": ["-0.59 | -2.31 | 2.675 | (3.832)", "-0.48 | -1.87 | 1.462 | (2.649)", "-0.35 | -1.36 | 0.643 | 1.839", "-0.24 | -0.93 | 0.258 | 1.435", "0.00 | 0.00 | 0.000 | 1.014", "0.14 | 0.56 | 0.056 | 0.863", "0.29 | 1.12 | 0.188 | 0.701", "0.43 | 1.68 | 0.361 | 0.515", "0.57 | 2.24 | 0.568 | 0.323", "0.71 | 2.80 | 0.815 | 0.156", "0.86 | 3.37 | 1.116 | 0.042", "1.00 | 3.93 | 1.481 | 0.000", "1.27 | 4.97 | 2.360 | 0.165", "1.50 | 5.90 | 3.388 | 0.618", "1.74 | 6.84 | 4.699 | 1.412", "1.99 | 7.81 | 6.346 | 2.604"]}, "repeats": {"HSE06_in_72_sites_at_one_k_point": {"level_above_valence_band_eV": 5.12, "distance_u½Å": 3.96, "relaxation_energies_eV": [1.72, 1.22], "barriers_eV": {"electron": 0.26, "hole": "over 2.5"}, "sum_of_that_cell's_own_two_relaxation_energies_at_those_structures_eV": {"HSE06 in our DFT code": 2.418, "HSE06 in VASP 6.6.1, at 600 eV": 2.412}}}, "host_crystal": {"primitive_cell_Å": ["3.1071 0.0000 0.0000", "-1.5536 2.6908 0.0000", "0.0000 0.0000 4.9789"], "supercell_matrix": [[-4, 0, 0], [1, -2, 2], [2, 5, 0]], "nearest_image_Å": 12.4, "means_over_directions_in_r²SCAN": {"optical_permittivity": 4.24, "static_permittivity": 8.23, "mean_longitudinal_optical_phonon_meV": 113}, "masses_of_one_band_and_valley_in_HSE06": {"electron": {"density_of_states": 0.3, "harmonic_mean": 0.3}, "hole": {"density_of_states": 1.6, "harmonic_mean": 0.64}}}, "notes_on_the_results": {"notes_with_values_in_HSE06_unless_they_name_another_method": ["This O_N–Sc_Al(-1) lies 0.03 eV above the lowest that was found at that charge. The level between the two charges' lowest states is at 5.14 eV from the valence band's edge.", "At the other charge's structure O_N–Sc_Al(-1) has a lower electronic state than the one whose values are given: by 0.13 eV in DD-r²SCAN (net spin 0 μB), 0.17 eV in HISS (net spin 0 μB) and 0.15 eV in r²SCAN (net spin 2 μB).", "When the lowest O_N–Sc_Al(-1) was given a hole, it relaxed to a state 0.20 eV above the lowest O_N–Sc_Al(0).", "In HSE06, DD-r²SCAN, HISS and r²SCAN an atom moves by over 0.6 Å, so one straight vibration describes the change only roughly."]}, "run_times": ["HSE06 relaxation and search for lower electronic states in our DFT code, 4 runs (160 atoms): 18 to 40 s each on one H100.", "HSE06 in our DFT code: both charges' relaxations, the points of both curves, and the searches for lower electronic states, 2 runs (72 to 160 atoms): 133 to 176 s each on one H100.", "HSE06 relaxation of the perfect supercell, and band edges in the primitive cell, in our DFT code (160 atoms): 10 s on one H200.", "HSE06 electron–phonon couplings with the band edges in our DFT code (160 atoms): 49 s on one H100.", "DD-r²SCAN in our DFT code: both charges' relaxations, the points of both curves, and the searches for lower electronic states (160 atoms): 265 s on one H100.", "DD-r²SCAN relaxation of the perfect supercell, and band edges in the primitive cell, in our DFT code (160 atoms): 15 s on one H200.", "HISS in our DFT code: both charges' relaxations, the points of both curves, and the searches for lower electronic states (160 atoms): 281 s on one H100.", "HISS relaxation of the perfect supercell, and band edges in the primitive cell, in our DFT code (160 atoms): 26 s on one H200.", "r²SCAN in our DFT code: both charges' relaxations, the points of both curves, and the searches for lower electronic states (160 atoms): 1,064 s on 32 vCPUs (Intel Xeon 6975P-C).", "r²SCAN relaxation of the perfect supercell, and band edges in the primitive cell, in our DFT code (160 atoms): 20 s on one H200.", "HSE06 relaxation of the perfect supercell, and band edges in the primitive cell, in our DFT code (72 atoms): 11 s on one H100."]}